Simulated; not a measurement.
{"formula": "VWPt4", "space_group": "P4/mmm", "property": "magnetic ground state among collinear orders", "method": {"name": "r²SCAN", "program": "dft", "known_error": "On metals of V to Ni other than oxides and halides in our tests, it told rightly whether a magnet has a net moment or is an antiferromagnet in 82 of 96, made strong magnets' net moments 14% too large on average, and gave moments to 13 of 22 that have no magnetic order. Its competing phases and elements may have used any of our builds. Put on one zero, their energies agreed within 0.13 meV per atom in nine of ten, but about one magnetic run in fifty ended in another state."}, "notes": ["The moments are spins alone, and a site's is that within a sphere whose radius is about 0.4 of its atom's shortest bond.", "The values with spin–orbit coupling rest on a further run, with no atom moved and the spins started along c. All the others leave it out.", "Plain r²SCAN's moments in the antiferromagnetic metals that we tested were about right where the measured ones are large, but 1 to 2 μB too high where those are about 2 μB or less. Plain r²SCAN also gives moments, small or large, to many metals that have no magnetic order."], "caution": "Some of these results are doubtful; see the notes after them.", "structure": {"cell": {"a": 2.753, "c": 11.864}, "sites": [["V", "1a", 0, 0, 0], ["W", "1d", 0.5, 0.5, 0.5], ["Pt", "2g", 0, 0, 0.3379], ["Pt", "2h", 0.5, 0.5, 0.1554]], "relaxed_in": "r²SCAN", "starting_structure": "a calculated one from the Alexandria database"}, "values": {"magnetic_order": "antiferromagnetic", "kind_of_order_is_decided_in_this_method": true, "net_moment_μB_per_formula_unit": 0.0, "site_moments_μB": {"V": [1.36, -1.36]}, "with_spin_orbit": {"sizes_of_spin_moments_μB": {"V": 1.27}}, "without_it_on_the_same_k_points": {"sizes_of_spin_moments_μB": {"V": 1.37}}, "list_of_orders": [{"order": "spins opposed in all of the V–V pairs at 2.75 Å and half at 11.81 Å", "energy_meV_per_magnetic_atom": -60}, {"order": "the ground state's order (spins opposed in all of the V–V pairs at 2.75 Å and all at 11.81 Å)", "energy_meV_per_magnetic_atom": -57}, {"order": "spins opposed in all of the V–V pairs at 2.75 Å and none at 11.81 Å", "energy_meV_per_magnetic_atom": -56}, {"order": "spins opposed in half of the V–V pairs at 2.75 Å and none at 11.81 Å", "energy_meV_per_magnetic_atom": -51}, {"order": "no moments", "energy_meV_per_magnetic_atom": 0}]}, "ground_state": {"method": "r²SCAN", "program": "dft", "energy_above_hull_meV_per_atom": 33}, "notes_on_the_results": {"notes": ["By their coarse meshes of k-points, the list's energies can be several meV off.", "Spins are opposed in all of the V–V pairs at 2.75 Å and in none at 3.89 Å. The spins form alternating (111) layers, 1.9 Å apart. Only some starts reach its moments, and DFT often gives such a metal moments that the real one lacks, so this one's may not be real.", "This is the lowest state found from ten collinear starts. The list's distances and energies, per V, are from rougher runs with fewer k-points, on the structure relaxed from parallel spins. With the two compared states relaxed and with the full k-points, this state lies 68 meV per V below the state without moments. The order that is lowest in the list ends 0.7 meV per V above this one. The list leaves out further states, from −48 up."]}}